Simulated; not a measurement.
{"formula": "Cu2HgSiTeS3", "space_group": "Cm", "property": "point defect", "of": {"defect": "interstitial H"}, "method": {"name": "r²SCAN supercell at one k-point, searched from several starting structures in PBEsol, corrected for its size, and set against HSE06's band edges", "program": "VASP 6.6.1, with our DFT code for the band edges and the permittivity, and pydefect 0.10.1 for the correction", "known_error": "Hydrogen's levels were 0.07 eV from measured ones on average in eight semiconductors; formation energies were 0.5 eV off for Schottky and Frenkel pairs, nearly all in halides, and a like calculation of neutral oxygen vacancies was 0.8 eV off."}, "notes": ["Charges from +1 to −1 were calculated, in a supercell of 48 atoms whose images lie 10.3 Å apart. There, at one mean-value k-point, away from Γ, VASP relaxed 14 defect structures with PBEsol, and then, with r²SCAN, the best at each charge that the defect held. A relaxation stops, often at its first step in the second functional, once it is predicted to gain under 4 meV more in the first or 8 meV in the second, and that gain is counted. One that runs out of steps may have up to 50 meV left. The size correction (after Kumagai and Oba) uses a static permittivity of 12 to 21 by axis.", "H₂ is taken as no richer than at 1000 K and 1 bar, and all else is at 0 K. Steam and hydrogen's other gaseous compounds are counted only as solids at 0 K, so in a crystal that hydrogen reduces easily the true formation energy is higher.", "Only its likeliest places were calculated, so a lower one may have been missed. Only the nearest neighbours are listed, so longer bonds may be left out.", "The remaining notes are on the crystal's structure and ground state.", "r²SCAN puts Cu's and Ag's filled d levels too high, so such a compound's gap is typically 0.6 to 1.1 eV too narrow, and can close."], "structure": {"cell": {"a": 8.026, "b": 7.975, "c": 6.559, "beta": 125.86}, "sites": [["Cu", "4b", 0, 0.2242, 0], ["Hg", "2a", 0.4974, 0, 0.4831], ["Si", "2a", 0.9566, 0, 0.454], ["Te", "2a", 0.341, 0, 0.7563], ["S", "2a", 0.8876, 0, 0.7272], ["S", "4b", 0.348, 0.2834, 0.2122]], "relaxed_in": "r²SCAN", "starting_structure": "a calculated one from the Open Quantum Materials Database"}, "values": {"host_band_gap_eV": 1.21, "stable_charges": [1, -1], "transition_levels": [{"charges": "+1/-1", "above_valence_band_eV": 0.81, "below_conduction_band_eV": 0.4}], "formation_energy_with_fermi_level_at_valence_band_top_eV": {"+1": 0.76, "-1": 2.39}, "formation_energy_with_fermi_level_in_mid_gap_eV": 1.36, "growth_for_these_energies": {"favours_the_defect": "most", "chemical_potentials_from_elements_at_0_K_eV": {"H": -0.71}, "in_equilibrium_with": ["H₂ gas at 1000 K and 1 bar"]}}, "ground_state": {"method": "r²SCAN", "program": "our DFT code", "energy_above_hull_meV_per_atom": 91, "magnetic_order": "none"}, "notes_on_the_results": {"notes": ["Aligned by the mean electrostatic potential, HSE06's valence-band top lies 0.58 eV below r²SCAN's, and its conduction-band bottom 0.11 eV above r²SCAN's, whose gap is 0.52 eV with the supercell's settings. These values leave out spin–orbit coupling, which hardly changes the ground state's gap. Unless it is said below, a deep level stays put while those edges move, so its depth changes by that edge's shift.", "The level (+1/−1) takes more than one electron at once (negative U), and there the charge 0 lies 0.38 eV higher by a hydrogen-like estimate.", "At a charge of +1, it has 1 S at 1.33 Å, and one Hg atom has moved 0.8 Å away from it. At a charge of −1, it has 1 Si at 1.49 Å."]}, "run_times": {"this_property": ["Our DFT code, r²SCAN single point (8 atoms, 60 k-points): 6 s on 4 vCPUs (AMD EPYC 9R45).", "Our DFT code, HSE06 single point with band energies (8 atoms, 80 k-points, bands at 2 k-points): 82 s on 16 vCPUs (Intel Xeon).", "Our DFT code, r²SCAN single point with band energies (8 atoms, 5×5×5 k-mesh, bands at 4 k-points): 12 s on 4 vCPUs (Intel Xeon).", "Our DFT code, r²SCAN DFPT Γ-point phonons, permittivity and Born charges with their ground state (8 atoms, 245 k-points, further k-points of its own for the field's response): 90 s on 16 vCPUs (AMD EPYC).", "pydefect, finite-size charge corrections, 14 runs: 2 to 3 s each on 4 vCPUs, summing to 34 s.", "Its runs, timed or not, include those on the perfect crystal, and any on an element, but not those behind its hull of competing phases."]}}